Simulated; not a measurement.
{"formula": "Sr8N4S", "space_group": "F-43m", "property": "lattice thermal conductivity", "of": {"temperature_K": 600}, "method": {"name": "the phonons' Boltzmann equation with three-phonon, four-phonon and isotope scattering, and wave-like tunnelling between branches, on forces from r²SCAN+rVV10", "program": "The DFT code, phono3py 4.13 and FourPhonon 1.3, with our own scripts for the force constants", "known_error": "In our tests near 300 K, some in PBEsol, crystals that were too anharmonic for this method or had imaginary modes came out at 0.3 to 4 times the measured value."}, "notes": ["The crystal is taken as perfectly ordered, and any mixing of its elements on one kind of site, as in a solid solution, would usually lower the conductivity, and greatly if their masses differ widely.", "An element's sites are numbered in the order in which the structure lists them.", "Wavevectors q are in the reciprocal axes of the conventional cell."], "caution": "Some of these results are doubtful; see the notes after them.", "structure": {"cell": {"a": 11.255}, "sites": [["Sr", "16e", 0.1434, 0.1434, 0.1434], ["Sr", "16e", 0.6088, 0.6088, 0.6088], ["N", "16e", 0.3766, 0.3766, 0.3766], ["S", "4a", 0, 0, 0]], "relaxed_in": "r²SCAN+rVV10", "starting_structure": "a calculated one from the Alexandria database"}, "values": {"conductivity_W_per_m_K": null}, "ground_state": {"method": "r²SCAN+rVV10", "program": "dft", "energy_above_hull_meV_per_atom": 70, "magnetic_order": "none"}, "notes_on_the_results": {"notes": ["The conductivity isn't settled, since in displacements as large as thermal motion's at 600 K the cubic forces are 30.4% of the harmonic ones, and we trust force constants of the lattice at rest only up to 30%. The fitted force constants give no imaginary phonon.", "Its phonons' widths are on average 10.9% of their frequencies, where we trust this perturbation theory only up to 8%. The solution itself came to 1.21 W/(m K), as a mean over directions. That and the figures below may be far off, and count as no values. In our tests, crystals that were too anharmonic mostly came out at 0.4 to 0.9 times their measured conductivities, but CuI at 4 times. The force constants were fitted to the forces in 60 randomly displaced supercells, with Born charges found by perturbation theory with r²SCAN.", "The heat capacity is 1.48 MJ/(m³ K). In displacements as large as classical thermal motion's, the cubic forces are 30% of the harmonic ones. The strongest bonds set that figure, which says little of a loosely held atom. Over all the modes, most of which carry little heat, the phonons' widths are on average 10.9% of their frequencies. Four-phonon collisions make 10% of the scattering of those that carry the heat.", "Half of the heat is carried by phonons below 37 cm⁻¹, and nine tenths below 121, in a spectrum that reaches 426. Half is carried by free paths of over 11 nm, in modes that hold 1.1% of the heat capacity. Half is carried by phonons that are faster than 2.4 km/s, and half by those that live longer than 4.9 ps. These medians follow whichever modes still carry the heat, so more scattering can raise them.", "By frequency, in steps of 20 cm⁻¹ from zero, the shares of the heat are 14, 39, 24, 4, 4, 3, 3, 2 and 1%, with 5% above 180. By branch, counted from the lowest at each wavevector, the first 6 carry 22, 30, 28, 1, 2 and 2%, and the other 33 together 15%.", "These are the 8 modes with the largest shares of the heat on this mesh of 729 wavevectors, each with its number of equivalent wavevectors, its frequency, speed and lifetime, and their joint share: branch 3 at q = (1/9, 1/9, 1/9), ×8, 25 cm⁻¹, 4.4 km/s, 16 ps, 7.8%; branch 3 at q = (1/3, 1/9, 1/9), ×24, 43 cm⁻¹, 3.8 km/s, 5.9 ps, 4.8%; branch 1 at q = (1/3, 1/9, 1/9), ×24, 20 cm⁻¹, 2.5 km/s, 12 ps, 4.4%; branch 3 at q = (2/9, 0, 0), ×6, 24 cm⁻¹, 3.6 km/s, 18 ps, 4.1%; branch 3 at q = (2/9, 2/9, 0), ×12, 38 cm⁻¹, 3.7 km/s, 6.9 ps, 2.9%; branch 2 at q = (1/3, 1/3, 1/9), ×24, 31 cm⁻¹, 2.9 km/s, 6.3 ps, 2.6%; branch 2 at q = (5/9, 1/3, 1/9), ×48, 42 cm⁻¹, 2.5 km/s, 4.1 ps, 2.6%; branch 2 at q = (2/9, 2/9, 0), ×12, 23 cm⁻¹, 2.5 km/s, 13 ps, 2.5%. The modes nearest Γ also stand for the longer waves that the mesh misses, so their shares, and those of the lowest frequencies, depend on the mesh.", "It would be 8% higher without four-phonon scattering, the same with one isotope of each element, and 1% lower by relaxation times, which treat every collision as resisting the flow. Tunnelling between modes gives 26% of it, or 0.32 W/(m K), which is left out of the shares of the heat above. Our own correction for the longest sound waves, which phono3py's mesh samples poorly, gives 8% of the conductivity. In grains of 100 nm, whose walls scatter every phonon, it is 1.05 W/(m K), or 87% as much. That includes 0.31 W/(m K) of tunnelling, which was calculated again with the walls' scattering added to the modes' widths. Of the heat in those grains, tunnelling aside, half is carried below 42 cm⁻¹ and nine tenths below 129, and the lowest three branches carry 76%. Tunnelling isn't calculated again for the mean values without four-phonon scattering and with one isotope of each element, but is held at 0.32 W/(m K).", "By the fitted force constants, the lowest optical mode at Γ is 83 cm⁻¹, with 72% of its kinetic energy on Sr (53% on Sr1 and 19% on Sr2) and 27% on S; and the lowest mode of the waves that double the cell, at L, is 30 cm⁻¹, moving the atoms mostly across the wavevector, with 87% of its kinetic energy on Sr (51% on Sr1 and 37% on Sr2). Under 40 cm⁻¹ the fit can be off by tens of cm⁻¹, and can hide a weak instability. A mode can be low because its atoms are heavy, so these shares needn't show which atom is held most loosely.", "At 600 K its phonons are strongly damped. Heat then also shifts their frequencies, which is left out, and can change the value by a third or more.", "A separate calculation of its harmonic spectrum, by frozen waves, found no imaginary mode at its own wavevectors.", "The remaining notes are on the crystal's structure and ground state.", "At its size, the gap in r²SCAN+rVV10 is typically 20 to 40% too narrow, by our tests, and can be under half the real one."]}, "run_times": {"this_property": ["Drawing of randomly displaced supercells: 1 s on 4 vCPUs (AMD EPYC).", "r²SCAN+rVV10 single point, 10 runs (39 atoms, 4 k-points): 18 to 23 s each on 4 vCPUs (AMD EPYC), summing to 3.3 min.", "r²SCAN+rVV10 single point, 54 runs: from 7 s (52 atoms, 4 k-points) to 35 s (65 atoms, 12 k-points) on 16 vCPUs, summing to 14 min.", "r²SCAN DFPT permittivity and Born charges with their ground state (13 atoms, 4×4×4 k-mesh, 6×6×6 k-mesh for the density and further k-points of its own for the field's response): 29 s on 16 vCPUs (AMD EPYC).", "phono3py and FourPhonon, phonon Boltzmann transport with three-phonon scattering and randomly sampled four-phonon processes, after a fit of force constants to given forces (13 atoms, 729 three-phonon q-points): 77 s on 16 vCPUs (Intel Xeon).", "Together these used 4.4 vCPU-hours."]}}